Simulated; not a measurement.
{"formula": "Eu2MgNpO6", "space_group": "C2/m", "property": "electric field gradients and quadrupole couplings", "method": {"name": "r²SCAN+U (U = 1 eV on Np)", "program": "dft", "known_error": "In our tests on 74 crystals, none a known magnet or with a U, 83 quadrupole couplings lay typically 10% from the measured ones, but small ones can be far off, and in four salts with nearly degenerate d orbitals Fe's Mössbauer splittings were mostly 1.6 to 3 times too large."}, "notes": ["The gradients are for atoms at rest. Vzz is the tensor's principal value of largest size. A coupling is the size of eQVzz/h, for the isotope's tabulated quadrupole moment Q (Stone, IAEA, INDC(NDS)-0833, 2021). A site's number counts its element's sites in the structure's order.", "Spin–orbit coupling is left out, which can move the gradients at and beside Eu and Np. In our tests it moved some heavy elements' by next to nothing, and Bi's in Bi₂Se₃ by over half.", "The gradients are those of the magnetic state, whose order, uneven filling of the orbitals or slight distortion can give a site a gradient or an asymmetry that the structure's symmetry forbids. Where it makes a site's atoms differ, the largest is given. An NQR line leaves out the hyperfine field of that order, which would split it.", "The remaining notes are on the crystal's structure and ground state.", "One compound that might be among its lowest competing phases, Eu₄Np₃O₁₂ (structure by analogy, space group P1, with 19 atoms in its primitive cell), went uncalculated, so the energy above the hull may be too low.", "r²SCAN can make the volume of a compound of divalent Eu 5% too small. It also binds trivalent Eu too weakly, by about 0.6 eV for each Eu atom beyond its usual error, in our test against measurement.", "The ground state's moments on neptunium are the spins alone, without the orbital moments that spin–orbit coupling brings. The real moments on neptunium, and their order, may be quite different, or they may vanish.", "r²SCAN+U can choose the wrong magnetic order, or give one to a crystal that really has none."], "caution": "Some of these results are doubtful; see the notes after them.", "structure": {"cell": {"a": 9.824, "b": 5.713, "c": 5.805, "beta": 123.44}, "sites": [["Eu", "4i", 0.2566, 0, 0.7864], ["Mg", "2a", 0, 0, 0], ["Np", "2d", 0, 0.5, 0.5], ["O", "4i", 0.2553, 0, 0.3678], ["O", "8j", 0.0665, 0.2472, 0.8232]], "relaxed_in": "r²SCAN+U (U = 1 eV on Np)", "starting_structure": "a calculated one from the Open Quantum Materials Database"}, "values": {"sites": {"Eu": {"Vzz_1e21_V_per_m2": null}, "Mg": {"Vzz_1e21_V_per_m2": 1.87, "asymmetry": 0.24, "Vzz_axis": "towards a neighbouring O", "isotope": "25Mg", "quadrupole_coupling_size_MHz": 9.01, "highest_NQR_line_MHz": 2.67}, "Np": {"Vzz_1e21_V_per_m2": null}, "O1": {"Vzz_1e21_V_per_m2": -1.05, "asymmetry": 0.32, "isotope": "17O", "quadrupole_coupling_size_MHz": 0.647, "highest_NQR_line_MHz": 0.19}, "O2": {"Vzz_1e21_V_per_m2": 0.82, "asymmetry": 0.43, "isotope": "17O", "quadrupole_coupling_size_MHz": 0.506, "highest_NQR_line_MHz": 0.147}}}, "ground_state": {"method": "r²SCAN+U", "program": "dft", "energy_above_hull_meV_per_atom": 76, "magnetic_order": "ferromagnetic", "kind_of_order_is_decided_in_this_method": false}, "notes_on_the_results": {"notes": ["In 10²¹ V/m², Vzz comes out as −12.4 (asymmetry 0.76) at Eu. That isn't given as a value, since the f shell isn't half full, and this calculation can't be relied on for which of its orbitals are filled.", "In 10²¹ V/m², Vzz comes out as −29.0 (asymmetry 0.21) at Np. That isn't given as a value, since the f shell may be partly filled, and this calculation can't be relied on for which of its orbitals are filled.", "At O1 and O2, a coarser mesh of k-points may change the gradient by up to a quarter, or by 0.04 × 10²¹ V/m² where it is small.", "The remaining notes are on the crystal's structure and ground state.", "The crystal's relaxation moved far from the starting structure.", "The crystal's relaxation began in space group I4/m with 10 atoms in the primitive cell, and didn't keep that symmetry.", "Its Eu has a moment of about 6 μB, which marks it as trivalent, or nearly so. The real trivalent ion has no moment in its ground state, since its orbital moment, which is left out here, cancels its spin. r²SCAN+U also puts its one empty majority-spin 4f level at or just above the Fermi level, which closes any real gap or makes it far too narrow.", "The magnetic order is undecided, since the lowest states are too close to rank with confidence.", "The electrons with a U may settle in several states, and this is the lowest that a search found in this cell. An order of f orbitals can distort a crystal far more here than it really does.", "r²SCAN puts europium's filled 4f states too high, which often closes a gap, and then makes its magnetic order unreliable. In that functional the crystal's electrons nearly fill whole bands, so the real one may well be a semiconductor."]}, "run_times": {"this_property": ["r²SCAN+U single point with electric field gradients, 2 runs (10 atoms, spin-polarised): 9.6 min (11×11×11 k-mesh) and 14 min (3,150 k-points) on 16 vCPUs."]}}